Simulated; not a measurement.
{"formula": "CoSc2O4", "space_group": "Fd-3m", "property": "Bader charges", "method": {"name": "r²SCAN+U (U = 2.3 eV on Co), with Bader's analysis of the density", "program": "our DFT code", "known_error": "In our tests on over 100 crystals, our DFT code's and VASP's mean charges of an element differed by 0.01 e in the median, and by about 0.3 e at most, in perchlorates, where our DFT code's match a calculation with all the electrons."}, "notes": ["A Bader charge is not an oxidation state: in a salt it's usually smaller, and in an alloy it also counts how the atoms share the space.", "Our own script averages the atoms' charges, and gives any maximum of the density on a bond between two like atoms of a non-metal or metalloid to those atoms.", "The remaining notes are on the crystal's structure and ground state.", "In our tests on oxides, the gap in r²SCAN with a U missed measured ones by 0.5 eV on average, and was about as often too wide as too narrow.", "r²SCAN+U can choose the wrong magnetic order, or give one to a crystal that really has none."], "structure": {"origin_choice": 2, "cell": {"a": 8.747}, "sites": [["Co", "8a", 0.125, 0.125, 0.125], ["Sc", "16d", 0.5, 0.5, 0.5], ["O", "32e", 0.2592, 0.2592, 0.2592]], "relaxed_in": "r²SCAN+U (U = 2.3 eV on Co)", "starting_structure": "a calculated one from the Open Quantum Materials Database"}, "values": {"mean_charges_e": {"Co": 1.39, "Sc": 2.07, "O": -1.38}, "mean_basin_volumes_Å3": {"Co": 11.9, "Sc": 8.2, "O": 13.8}}, "ground_state": {"method": "r²SCAN+U", "program": "our DFT code", "energy_above_hull_meV_per_atom": 35, "magnetic_order": "antiferromagnetic"}, "run_times": {"this_property": ["Our DFT code, r²SCAN+U single point with Bader charges (28 atoms, 108 k-points, spin-polarised): 28 s on 16 vCPUs (AMD EPYC)."]}}